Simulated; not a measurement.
{"formula": "LaY3Se6", "space_group": "P2_1/m", "property": "spin–orbit splittings at the band edges", "method": {"name": "r²SCAN with spin–orbit coupling", "program": "dft", "known_error": "In our tests on 11 semiconductors with no atom heavier than tellurium, r²SCAN's split-off energies were typically 5% under the measured ones (in Carrier and Wei, arXiv:cond-mat/0403409), while its gaps are usually too narrow, and its spin splittings have had only one test against measurement (Sakano et al., arXiv:1205.3005)."}, "notes": ["The bands, and so the gap, were made self-consistent with spin–orbit coupling, with no atom moved.", "The crystal has an inversion, which with time reversal keeps every level twofold, so no band's spins are split."], "caution": "Some of these results are doubtful; see the notes after them.", "structure": {"cell": {"a": 11.585, "b": 4.147, "c": 11.878, "beta": 109.15}, "sites": [["La", "2e", 0.0496, 0.25, 0.196], ["Y", "2e", 0.1597, 0.25, 0.5868], ["Y", "2e", 0.4422, 0.25, 0.3339], ["Y", "2e", 0.6799, 0.25, 1], ["Se", "2e", 0.1195, 0.25, 0.9646], ["Se", "2e", 0.3917, 0.25, 0.5567], ["Se", "2e", 0.4813, 0.25, 0.1141], ["Se", "2e", 0.7342, 0.25, 0.7712], ["Se", "2e", 0.8024, 0.25, 0.2501], ["Se", "2e", 0.9163, 0.25, 0.5931]], "relaxed_in": "r²SCAN+rVV10", "starting_structure": "a calculated one from the Alexandria database"}, "values": {"r²SCAN_gap_without_the_coupling_eV": 1.08, "r²SCAN_gap_with_the_coupling_eV": 1.02, "valence_top_at": "Γ", "conduction_bottom_at": "Γ", "valence_spin_splitting_meV": 0, "valence_spin_splitting_coefficient_α_eV_Å": 0, "conduction_spin_splitting_meV": 0, "conduction_spin_splitting_coefficient_α_eV_Å": 0}, "ground_state": {"method": "r²SCAN+rVV10", "program": "dft", "energy_above_hull_meV_per_atom": 0, "magnetic_order": "none"}, "notes_on_the_results": {"notes": ["Without the coupling, the valence edge at Γ has three levels within 536 meV. With it, the second pair of levels there lies 421 meV lower than the first, and the third 664 meV lower. The closest fit to one threefold level has a split-off energy of 300 meV. That doesn't count as a value, since levels so far apart may be unrelated, and fit by chance.", "Without the coupling, the conduction edge isn't a threefold level that lies clear of the other bands, so it gets no split-off energy.", "The remaining notes are on the crystal's structure and ground state.", "At its size, the gap in r²SCAN+rVV10 is typically 20 to 40% too narrow, by our tests, and can be under half the real one."]}, "run_times": {"this_property": ["r²SCAN single point (20 atoms, 18 k-points): 19 s on 4 vCPUs (AMD EPYC).", "r²SCAN single point (20 atoms, 84 k-points): 17 s on 16 vCPUs (AMD EPYC).", "r²SCAN single point with band energies (20 atoms, 18 k-points, bands at 66 k-points): 21 s on 16 vCPUs (AMD EPYC).", "r²SCAN single point with band energies (20 atoms, 18 k-points, bands at 5 k-points): 16 s on 4 vCPUs (AMD EPYC).", "r²SCAN+SOC single point with band energies (20 atoms, 18 k-points, with a search for the band edges over many further k-points): 50 s on 16 vCPUs (AMD EPYC).", "Together these used 26 vCPU-minutes."]}}